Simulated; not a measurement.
{"formula": "Mg8IrAg2", "space_group": "C2/m", "property": "relaxed structure and formation energy", "method": {"name": "r²SCAN", "program": "dft", "known_error": "On alloys and other crystals with few anions or none in our tests, it missed measured formation enthalpies by 0.05 eV per atom and volumes by 1.5% on average. Its competing phases and elements may have used any of our builds. Put on one zero, their energies agreed within 0.13 meV per atom in nine of ten, but about one magnetic run in fifty ended in another state."}, "notes": ["A learned potential took the relaxation's first steps, and DFT finished it. No distortion of lower symmetry was looked for, except any that an order of spins or orbitals brings, so the crystal may be unstable against one.", "The values with spin–orbit coupling rest on a further run, with no atom moved. All the others leave it out.", "The hull is built from a list of measured and predicted phases of these elements, in the same method. Most of those were relaxed by a learned potential and then loosely by DFT, which in a few left the potential's cell as it was.", "In our tests the cohesive energies of 22 transition metals missed by 0.4 eV per atom on average, and a compound carries its elements' errors in proportion.", "The states at the Fermi level are averaged over about 0.1 eV.", "A label such as Mg1 counts that element's sites, in the structure's order.", "The formation energy is relative to hcp Mg, fcc Ir and fcc Ag.", "Our list of phases has no other structure of this formula, so none was compared."], "structure": {"cell": {"a": 14.997, "b": 4.61, "c": 6.665, "beta": 112.85}, "sites": [["Mg", "4i", 0.1094, 0, 0.4232], ["Mg", "4i", 0.1599, 0, 0.9191], ["Mg", "4i", 0.3252, 0, 0.772], ["Mg", "4i", 0.4795, 0, 0.2184], ["Ir", "2a", 0, 0, 0], ["Ag", "4i", 0.3133, 0, 0.3307]], "relaxed_in": "r²SCAN", "before_relaxation": {"source": "a calculated one from the Alexandria database", "space_group": "C2/m", "cell": {"a": 15.126, "b": 4.622, "c": 6.761, "beta": 113.37}, "sites": [["Mg", "4i", 0.1085, 0, 0.424], ["Mg", "4i", 0.1598, 0, 0.9181], ["Mg", "4i", 0.3248, 0, 0.7707], ["Mg", "4i", 0.4794, 0, 0.2177], ["Ir", "2a", 0, 0, 0], ["Ag", "4i", 0.3136, 0, 0.3305]]}}, "values": {"formation_energy_eV_per_atom": -0.181, "energy_above_hull_meV_per_atom": 44, "cohesive_energy_eV_per_atom": 2.59, "band_gap_eV": 0.0, "states_at_fermi_level_per_eV_per_atom": 0.34, "unenhanced_sommerfeld_coefficient_mJ_per_K2_per_mol_of_atoms": 0.81, "density_g_per_cm3": 4.71, "volume_Å3_per_atom": 19.3, "magnetic_order": "none", "formation_energy_with_spin_orbit_eV_per_atom": -0.177, "band_gap_with_spin_orbit_eV": 0.0, "states_at_fermi_level_with_spin_orbit_per_eV_per_atom": 0.34, "dimensions_of_bonding": 3, "is_polar": false, "nearest_neighbours_Å": {"Mg–Ir": 2.65, "Mg–Ag": 2.81}, "neighbours": {"Mg1": "1 Ir at 2.66 Å, 3 Ag (2 at 2.81 and 1 at 3.35 Å) and 6 Mg at 2.98 to 3.17 Å", "Mg2": "1 Ir at 2.65 Å, 3 Ag (1 at 2.81 and 2 at 2.96 Å) and 8 Mg at 3.00 to 3.39 Å", "Mg3": "3 Ag (1 at 2.88 and 2 at 3.00 Å) and 8 Mg at 2.91 to 3.17 Å", "Mg4": "2 Ir at 2.81 Å, 2 Ag at 2.87 and 3.38 Å and 8 Mg at 2.91 to 3.56 Å", "Ir": "8 Mg (2 at 2.65, 2 at 2.66 and 4 at 2.81 Å) [distorted cube]", "Ag": "11 Mg at 2.81 to 3.38 Å"}, "lowest_mixture_of_other_formulas": [{"formula": "Mg44Ir7", "space_group": "F-43m", "share_of_atoms": 0.605, "formation_energy_eV_per_atom": -0.228, "structure_is_from": "the Materials Project"}, {"formula": "MgAg", "space_group": "Pm-3m", "share_of_atoms": 0.364, "formation_energy_eV_per_atom": -0.211, "structure_is_from": "the Materials Project"}, {"formula": "Mg3Ir", "space_group": "P6_3cm", "share_of_atoms": 0.032, "formation_energy_eV_per_atom": -0.35, "structure_is_from": "the Materials Project"}], "energy_above_that_mixture_meV_per_atom": 44}, "notes_on_the_results": {"notes": ["No lower state came from starting with parallel or opposed spins."]}, "run_times": {"relaxation_and_ground_state": ["The learned potential PET-MAD, first guess at the structure, which DFT may not use (11 atoms): 13 s on 4 vCPUs (AMD EPYC).", "r²SCAN single point, 5 runs (11 atoms): from 19 s (192 k-points, light settings) to 28 s (48 k-points, spin-polarised) on 4 vCPUs (Intel Xeon), summing to 1.8 min.", "r²SCAN single point, 7 runs: from 5 s (11 atoms, 160 k-points, spin-polarised, light settings) to 27 s (22 atoms, 80 k-points, spin-polarised, light settings) on 16 vCPUs, summing to 1.8 min.", "r²SCAN relaxation, 2 runs (11 atoms, 5 steps): 13 s (192 k-points) and 13 s (432 k-points) on 16 vCPUs.", "r²SCAN single point with band energies (11 atoms, 243 k-points, bands at 282 k-points): 9 s on 16 vCPUs (AMD EPYC).", "r²SCAN single point with density of states (11 atoms, 135 k-points, 1,080-point k-mesh for the density of states): 12 s on 16 vCPUs (Intel Xeon).", "r²SCAN+SOC single point with density of states (11 atoms, 135 k-points, 1,080-point k-mesh for the density of states): 30 s on 16 vCPUs (AMD EPYC).", "Together these used 58 vCPU-minutes."]}}